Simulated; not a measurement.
{"formula": "C7H9NO", "space_group": "Pc", "property": "band gap", "method": {"name": "HSE06, without phonons or spin–orbit coupling, but for the values that name the coupling", "program": "dft", "known_error": "In our tests on crystals of molecules or rare-gas atoms, HSE06's gap was 2 to 4.6 eV narrower than our G₀W₀'s and 3.8 narrower than one measured band gap, though 0.3 above one edge of absorption."}, "notes": ["HSE06's band edges were sought on its k-mesh, at points where the ground state's bands lie at or near their edges, and where its own levels pointed to a narrower gap. So a place that symmetry doesn't fix is usually taken from those bands, and is only rough.", "Coordinates of k are in the reciprocal axes of the conventional cell."], "structure": {"cell": {"a": 5.483, "b": 7.705, "c": 7.733, "beta": 111.73}, "sites": [["C", "2a", 0, 0.1294, 0], ["C", "2a", 0.0461, 0.2997, 0.748], ["C", "2a", 0.255, 0.1743, 0.1168], ["C", "2a", 0.2974, 0.3442, 0.8683], ["C", "2a", 0.4043, 0.2833, 0.0503], ["C", "2a", 0.8977, 0.1911, 0.8172], ["C", "2a", 0.9344, 0.3617, 0.5507], ["H", "2a", 0.056, 0.4633, 0.5266], ["H", "2a", 0.2358, 0.0413, 0.3397], ["H", "2a", 0.4141, 0.4272, 0.8156], ["H", "2a", 0.4875, 0.1765, 0.3956], ["H", "2a", 0.6034, 0.3173, 0.139], ["H", "2a", 0.5637, 0.0659, 0.7552], ["H", "2a", 0.7359, 0.4129, 0.5157], ["H", "2a", 0.9219, 0.2558, 0.4528], ["H", "2a", 0.8805, 0.0468, 0.0507], ["O", "2a", 0.6555, 0.1469, 0.6977], ["N", "2a", 0.3678, 0.0984, 0.2941]], "relaxed_in": "r²SCAN+rVV10", "starting_structure": "a measured one from the Crystallography Open Database"}, "values": {"band_gap_eV": 4.68, "gap_type": "indirect", "valence_top_at": "near k = (0.56, 0, −0.29)", "conduction_bottom_at": "Γ", "least_direct_gap_eV": 4.78, "least_direct_gap_at": "near k = (0.01, 0.15, 0)", "band_gap_with_spin_orbit_eV": 4.68}, "ground_state": {"method": "r²SCAN+rVV10", "program": "dft", "energy_above_hull_meV_per_atom": 125, "band_gap_eV": 3.88, "magnetic_order": "none"}, "notes_on_the_results": {"notes": ["Spin–orbit coupling doesn't change the gap in r²SCAN on this structure, and so is taken not to change HSE06's.", "The remaining notes are on the crystal's structure and ground state.", "Its volume ends 6% smaller than in the measured structure from which it began. The calculation leaves out thermal and zero-point expansion."]}, "run_times": {"this_property": ["HSE06 single point with band energies (36 atoms, 20 k-points, bands at 8 k-points): 16 s on 16 vCPUs (AMD EPYC).", "r²SCAN single point (36 atoms, 36 k-points): 9 s on 4 vCPUs (AMD EPYC).", "r²SCAN single point (36 atoms, 150 k-points): 11 s on 16 vCPUs (AMD EPYC).", "r²SCAN single point with band energies, 3 runs (36 atoms, 36 k-points): from 6 s (bands at 17 k-points) to 10 s (bands at 99 k-points) on 16 vCPUs, summing to 24 s.", "r²SCAN+SOC single point with band energies (36 atoms, 36 k-points, with a search for the band edges over many further k-points): 56 s on 16 vCPUs (Intel Xeon).", "Together these used 29 vCPU-minutes.", "Of these, the runs added for a study of the band edges with spin–orbit coupling (methods run: r²SCAN, r²SCAN+SOC) used 25 vCPU-minutes.", "A calculation may also rest on runs that weren't added for it."]}}